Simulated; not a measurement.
{"formula": "Fe2O3", "space_group": "Pna2_1", "property": "electronic permittivity and Born charges", "method": {"name": "HSE06 perturbation theory, with the ions held, on the structure from r²SCAN+U (U = 2.5 eV on Fe), in its magnetic order", "program": "dft", "known_error": "In our tests of HSE06 on 15 magnetic insulators, beside four in which it gave no value or didn't finish, the electronic permittivity was typically 6% from the measured one, and no crystal's mean error was much over 10%, except in two compounds of Eu, whose values were 20 and 51% too high."}, "notes": ["The indices and the reflectance, at normal incidence, hold well below the gap and above the vibrations, and the polarisability is by Clausius and Mossotti's relation. A single permittivity is a mean over directions, and the single index and the reflectance follow from the mean electronic permittivity. The principal indices are listed lowest first, and the birefringence is their spread.", "Tensors have x along a and y in the plane of a and b, and a Born tensor is that of the atom at its site's listed position, with a row for each direction of the field. An element's sites are numbered in the structure's order.", "The structure's stability wasn't tested in HSE06.", "The remaining notes are on the crystal's structure and ground state.", "A real form can lie above another if it is made at high pressure or temperature. DFT can also misrank two forms, as r²SCAN puts rutile above anatase, and hcp Co above bcc.", "In our tests on oxides, the gap in r²SCAN with a U missed measured ones by 0.5 eV on average, and was about as often too wide as too narrow.", "r²SCAN+U can choose the wrong magnetic order, or give one to a crystal that really has none."], "caution": "The crystal's structure or ground state is in some doubt; see the notes after the results.", "values": {"electronic_permittivity": 5.6, "refractive_index": 2.37, "principal_refractive_indices": [2.353, 2.367, 2.38], "birefringence": 0.027, "reflectance_below_the_gap": 0.165, "electronic_polarisability_Å3_per_formula_unit": 7.72, "electronic_permittivity_tensor": [[5.66, 0, 0], [0, 5.54, 0], [0, 0, 5.6]], "born_charges_e": [{"site": "Fe1", "mean": 3.23, "tensor": [[3.3, -0.07, 0.05], [0.39, 3.12, 0.15], [0, -0.04, 3.28]]}, {"site": "Fe2", "mean": 3.8, "tensor": [[4.01, 0.13, 0.17], [-0.09, 3.73, 0.02], [0.33, 0.06, 3.67]]}, {"site": "Fe3", "mean": 3.9, "tensor": [[4.19, 0, 0.1], [-0.05, 4.21, 0.33], [0, 0.02, 3.31]]}, {"site": "Fe4", "mean": 3.89, "tensor": [[3.99, -0.02, -0.08], [0.11, 3.71, -0.09], [0.05, 0.29, 3.96]]}, {"site": "O1", "mean": -2.46, "tensor": [[-2.47, -0.16, -0.18], [-0.34, -2.67, -0.14], [-0.13, -0.34, -2.25]]}, {"site": "O2", "mean": -2.77, "tensor": [[-2.92, 0.01, 0.43], [-0.06, -2.56, 0.19], [0.53, 0.15, -2.84]]}, {"site": "O3", "mean": -2.23, "tensor": [[-2.72, 0.33, -0.53], [0.44, -2.18, -0.62], [-0.51, -0.77, -1.79]]}, {"site": "O4", "mean": -2.4, "tensor": [[-2.67, 0.08, 0.69], [0.16, -2.4, 0.78], [0.66, 0.81, -2.13]]}, {"site": "O5", "mean": -2.45, "tensor": [[-2.56, 0.04, -0.56], [0.26, -2.66, -0.89], [-0.41, -0.87, -2.12]]}, {"site": "O6", "mean": -2.51, "tensor": [[-2.15, 0.07, -0.22], [-0.07, -2.31, 0.02], [-0.2, 0.12, -3.09]]}]}, "measured": ["Measured on Fe2O3 (R-3c): electronic permittivity 7 (single crystal, in the basal plane, infrared reflectivity).", "Measured on Fe2O3 (trigonal, R-3c): refractive index 3.042 (293 K).", "Measured on Fe2O3 (hematite, R-3c): refractive index 3.22 (at 589 nm).", "Measured on Fe2O3 (hematite, R-3c): size of the birefringence 0.28 (at 589 nm, uniaxial negative).", "Measured on Fe2O3 (hematite, R-3c): size of the birefringence 0.28 (at 589 nm, approximate)."], "structure": {"cell": {"a": 5.096, "b": 8.803, "c": 9.523}, "sites": [["Fe", "4a", 0.185, 0.1493, 0], ["Fe", "4a", 0.1841, 0.4665, 0.2045], ["Fe", "4a", 0.1939, 0.8404, 0.1932], ["Fe", "4a", 0.1985, 0.1523, 0.4177], ["O", "4a", 0.0143, 0.0131, 0.5705], ["O", "4a", 0.0232, 0.6734, 0.0741], ["O", "4a", 0.0311, 0.3313, 0.0655], ["O", "4a", 0.1491, 0.8319, 0.8303], ["O", "4a", 0.1499, 0.5024, 0.8011], ["O", "4a", 0.152, 0.1616, 0.8045]], "relaxed_in": "r²SCAN+U (U = 2.5 eV on Fe)", "starting_structure": "a measured one from the Crystallography Open Database"}, "ground_state": {"method": "r²SCAN+U", "program": "dft", "energy_above_hull_meV_per_atom": 34, "magnetic_order": "ferrimagnetic"}, "notes_on_the_results": {"notes": ["The remaining notes are on the crystal's structure and ground state.", "The crystal lies 34 meV per atom above another structure of this formula, a measured one (COD 2101167) in space group R-3c.", "A non-collinear magnetic order, of which none was calculated, is likely to be lower."]}, "run_times": {"this_property": ["HSE06 single point (40 atoms, 12 k-points, spin-polarised): 1.8 min on 16 vCPUs (AMD EPYC).", "HSE06 DFPT permittivity and Born charges with their ground state (40 atoms, 12 k-points, spin-polarised): 32 min on 32 vCPUs (AMD EPYC).", "Together these used 18 vCPU-hours."]}}